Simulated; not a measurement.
{"formula": "Ga2TeS2", "space_group": "I4_1md", "property": "point defect", "of": {"defect": "Ni on Ga's site"}, "method": {"name": "HSE06 supercell at one k-point, with the atoms held where r²SCAN+rVV10 left them after a search in PBEsol, and corrected for its size", "program": "VASP 6.6.1, with our DFT code for the band gap and the permittivities, and pydefect 0.10.1 for the correction", "known_error": "Twelve levels of V to Ni in five semiconductors, none an oxide or halide, lay 0.2 eV too near the valence band on average and up to 0.75."}, "notes": ["Charges from +1 to −3 were calculated, in a supercell of 50 atoms whose images lie 10.1 Å apart. There, at one mean-value k-point, away from Γ, VASP relaxed 28 defect structures with PBEsol, and then, with r²SCAN+rVV10, the best at each charge that the defect held. A relaxation stops, often at its first step in the second functional, once it is predicted to gain under 4 meV more in the first or 8 meV in the second, and that gain is counted. One that runs out of steps may have up to 50 meV left. The size correction (after Kumagai and Oba) uses a static permittivity of 7.4 to 9.1 by axis.", "Where Ni has a partly filled d or f shell, its levels are less sure, since its structures and spins come from semilocal functionals, and a hybrid too can misplace such a shell.", "Only the nearest neighbours are listed, so longer bonds may be left out.", "The remaining notes are on the crystal's structure and ground state.", "The gap in r²SCAN+rVV10 is typically 20 to 30% too narrow, by our tests.", "With spin–orbit coupling a gap in r²SCAN+rVV10 is usually too narrow, so it needn't be nearer the real one than the gap without."], "caution": "Some of these results are doubtful; see the notes after them.", "values": {"host_band_gap_eV": 3.02, "stable_charges": [0, -1, -2], "transition_levels": [{"charges": "0/-1", "above_valence_band_eV": 0.49, "below_conduction_band_eV": 2.53}, {"charges": "-1/-2", "above_valence_band_eV": 2.52, "below_conduction_band_eV": 0.49}]}, "structure": {"cell": {"a": 7.079, "c": 10.117}, "sites": [["Ga", "8b", 0, 0.2222, 0], ["Te", "4a", 0, 0, 0.5883], ["S", "8b", 0, 0.2579, 0.2248]], "relaxed_in": "r²SCAN+rVV10", "starting_structure": "a calculated one from the Materials Project"}, "ground_state": {"method": "r²SCAN+rVV10", "program": "our DFT code", "energy_above_hull_meV_per_atom": 0, "magnetic_order": "none"}, "notes_on_the_results": {"notes": ["VASP then ran HSE06 on five of the defect's structures and on the perfect cell, with the atoms held. Those are the states that were stable in r²SCAN or might become so, with any other spin that lay lowest in PBEsol but that neither of the two could hold, and the hybrid hasn't tested any other charge. The valence-band top is the perfect cell's highest level, moved by r²SCAN's step from its k-point to the true top, and the gap of 3.0 eV is HSE06's by our DFT code. These values leave out spin–orbit coupling, which narrows the ground state's gap by 0.12 eV.", "As the Fermi level rises through the gap, the defect's charge goes from 0 to −1, then −2. (0/−1) lies 0.49 eV above the valence-band top and 2.53 eV below the conduction-band bottom. (−1/−2) lies 2.52 eV above the valence-band top and 0.49 eV below the conduction-band bottom. No positive state was found to be stable in the gap (though the crossing (+1/0) lies only 0.07 eV inside the valence band).", "Counting from the valence-band top, the study from r²SCAN+rVV10's energies, in the same gap, has (0/−1) at 0.82 eV; (−1/−2) at 2.42 eV.", "At a charge of −1, with two unpaired electrons and 85% of the atoms' spin on one Ni, it has 3 S at 2.27 to 2.30 Å and 1 Te at 2.55 Å, where Ga had 3 S at 2.29 to 2.34 Å and 1 Te at 2.56 Å. At a charge of −2, with one unpaired electron and 92% of the atoms' spin on one Ni, it has 3 S at 2.28 Å and 1 Te at 2.51 Å, where Ga had 3 S at 2.29 to 2.34 Å and 1 Te at 2.56 Å. At a charge of 0, with three unpaired electrons and 63% of the atoms' spin on one Ni, it has 3 S at 2.21 to 2.25 Å and 1 Te at 2.53 Å, where Ga had 3 S at 2.29 to 2.34 Å and 1 Te at 2.56 Å.", "HSE06 often makes so wide a gap too narrow, by a few tenths of an eV or, in the widest, by over 2 eV, so levels may lie further from one edge or both than is given, and one just inside the true gap may be missed."]}, "run_times": {"this_property": ["Our DFT code, r²SCAN single point, 2 runs (10 atoms): 7 s (75 k-points) and 13 s (144 k-points) on 4 vCPUs.", "Our DFT code, r²SCAN single point with band energies, 3 runs (10 atoms, 75 k-points): from 12 s (bands at 4 k-points) to 16 s (bands at 43 k-points) on 4 vCPUs, summing to 42 s.", "Our DFT code, HSE06 single point with band energies (10 atoms, 75 k-points, bands at 2 k-points): 81 s on 16 vCPUs (AMD EPYC).", "Our DFT code, r²SCAN DFPT Γ-point phonons, permittivity and Born charges with their ground state (10 atoms, 75 k-points, further k-points of its own for the field's response): 33 s on 16 vCPUs (AMD EPYC).", "pydefect, finite-size charge corrections, 31 runs: 2 to 3 s each on 4 vCPUs, summing to 80 s.", "Its runs, timed or not, include those on the perfect crystal, and the semilocal search for the defect's structures."]}}